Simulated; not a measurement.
{"formula": "C15H14Br2N2O3", "space_group": "P-1", "property": "spin–orbit splittings at the band edges", "method": {"name": "r²SCAN with spin–orbit coupling", "program": "dft", "known_error": "In our tests on 11 semiconductors with no atom heavier than tellurium, r²SCAN's split-off energies were typically 5% under the measured ones (in Carrier and Wei, arXiv:cond-mat/0403409), while its gaps are usually too narrow, and its spin splittings have had only one test against measurement (Sakano et al., arXiv:1205.3005)."}, "notes": ["The bands, and so the gap, were made self-consistent with spin–orbit coupling, with no atom moved.", "The crystal has an inversion, which with time reversal keeps every level twofold, so no band's spins are split.", "Coordinates of k are in the reciprocal axes of the conventional cell.", "The remaining notes are on the crystal's structure and ground state.", "In a crystal of molecules, the gap in r²SCAN+rVV10 was typically 35 to 45% narrower than by G₀W₀ in our tests."], "caution": "The crystal's structure or ground state is in some doubt; see the notes after the results.", "structure": {"cell": {"a": 7.132, "b": 8.21, "c": 13.499, "alpha": 96.95, "beta": 102.2, "gamma": 95.25}, "sites": [["C", "2i", 0.0649, 0.27, 0.2124], ["C", "2i", 0.187, 0.2391, 0.9072], ["C", "2i", 0.1845, 0.3329, 0.8283], ["C", "2i", 0.2238, 0.099, 0.5697], ["C", "2i", 0.2409, 0.1851, 0.4896], ["C", "2i", 0.3476, 0.1174, 0.0546], ["C", "2i", 0.3614, 0.2202, 0.9729], ["C", "2i", 0.3604, -0.0126, 0.7256], ["C", "2i", 0.3592, 0.4061, 0.815], ["C", "2i", 0.4165, 0.7597, 0.4423], ["C", "2i", 0.3859, 0.0792, 0.644], ["C", "2i", 0.4286, 0.8475, 0.3609], ["C", "2i", 0.4222, 0.2558, 0.4834], ["C", "2i", 0.4655, 0.6131, 0.1222], ["C", "2i", 0.4648, 0.7054, 0.0425], ["H", "2i", -0.006, 0.6519, 0.7334], ["H", "2i", 0.0401, 0.8755, 0.9173], ["H", "2i", 0.1741, 0.3464, 0.1867], ["H", "2i", 0.0528, 0.1787, 0.9183], ["H", "2i", 0.0494, 0.345, 0.7768], ["H", "2i", 0.0831, 0.0482, 0.5777], ["H", "2i", 0.1355, 0.1743, 0.2507], ["H", "2i", 0.1144, 0.2017, 0.433], ["H", "2i", 0.2147, 0.9351, 0.7271], ["H", "2i", 0.312, 0.9239, 0.2389], ["H", "2i", 0.3308, 0.5577, 0.1352], ["H", "2i", 0.3266, 0.7189, 0.9941], ["H", "2i", 0.3526, 0.8365, 0.8746], ["H", "2i", 0.437, 0.3264, 0.4221], ["O", "2i", 0.0909, 0.8003, 0.8708], ["O", "2i", 0.1936, 0.0392, 0.0582], ["O", "2i", 0.2696, 0.8582, 0.2902], ["N", "2i", 0.4905, 0.0278, 0.2047], ["N", "2i", 0.4889, 0.8869, 0.8724], ["Br", "2i", 0.1715, 0.6542, 0.4473], ["Br", "2i", 0.3551, 0.5308, 0.7053]], "relaxed_in": "r²SCAN+rVV10", "starting_structure": "a measured one from the Crystallography Open Database"}, "values": {"r²SCAN_gap_without_the_coupling_eV": 2.55, "r²SCAN_gap_with_the_coupling_eV": 2.55, "valence_top_at": "Γ", "conduction_bottom_at": "zone-boundary point k = (0.5, 0, 0)", "valence_spin_splitting_meV": 0, "valence_spin_splitting_coefficient_α_eV_Å": 0, "conduction_spin_splitting_meV": 0, "conduction_spin_splitting_coefficient_α_eV_Å": 0}, "ground_state": {"method": "r²SCAN+rVV10", "program": "dft", "energy_above_hull_meV_per_atom": 307, "magnetic_order": "none"}, "notes_on_the_results": {"notes": ["Without the coupling, neither edge is a threefold level that lies clear of the other bands, so no split-off energy is given.", "The remaining notes are on the crystal's structure and ground state.", "The crystal's relaxation moved far from the starting structure.", "Its volume ends 6% smaller and its cell's b ends 10% shorter than in the measured structure from which it began. The calculation leaves out thermal and zero-point expansion."]}, "run_times": {"this_property": ["r²SCAN single point, 2 runs (72 atoms): 19 s (18 k-points) and 50 s (72 k-points) on 16 vCPUs (Intel Xeon).", "r²SCAN single point with band energies, 2 runs (72 atoms, 18 k-points): 37 s (bands at 29 k-points) and 51 s (bands at 89 k-points) on 16 vCPUs (Intel Xeon).", "r²SCAN+SOC single point with band energies (72 atoms, 18 k-points, with a search for the band edges over many further k-points): 57 s on 16 vCPUs (Intel Xeon).", "Together these used 57 vCPU-minutes."]}}